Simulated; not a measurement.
{"formula": "Ba3In2P4", "space_group": "C2/c", "property": "vacancy", "of": {"defect": "Ba vacancy", "site": ["Ba", "4e", 0, 0.0989, 0.25], "charge": 0}, "method": {"name": "r²SCAN+rVV10 supercell, relaxed in a fixed cell", "program": "our DFT code", "known_error": "In 25 pure metals the vacancy's energy was 0.3 eV from the measured one on average and up to 1.1 eV off, and five vacancies other than O's in compounds with a gap were 0.2 to 1.1 eV too low; no alloy or metallic compound was checked, and of magnetic compounds only two oxides, whose O vacancies were 0.3 and 0.9 eV too high."}, "notes": ["It is in a supercell of 72 atoms that repeats every 13.0 Å.", "In the compound the chemical potential of Ba is at most its element's, and wherever it is lower, the vacancy costs less by as much.", "This functional tends to spread holes that may really be localised, with a distortion and a deep level, and no starting structure was made to localise a single one.", "Only the neutral defect was calculated, though in a crystal with a gap a charged one may cost less.", "An element's sites are numbered in the order in which the structure lists them.", "The remaining notes are on the crystal's structure and ground state.", "The gap in r²SCAN+rVV10 is typically 20 to 30% too narrow, by our tests."], "caution": "Some of these results are doubtful; see the notes after them.", "structure": {"cell": {"a": 14.012, "b": 10.871, "c": 7.07, "beta": 90.14}, "sites": [["Ba", "4e", 0, 0.0989, 0.25], ["Ba", "8f", 0.1225, 0.3705, 0.5438], ["In", "8f", 0.2037, 0.1224, 0.9158], ["P", "8f", 0.1162, 0.3253, 0.027], ["P", "8f", 0.1581, 0.0854, 0.568]], "relaxed_in": "r²SCAN+rVV10", "starting_structure": "a calculated one from the Materials Project"}, "values": {"formation_energy_with_its_atom_put_in_its_element_eV": 4.8, "the_same_with_no_atom_moved_eV": 5.41, "element_as": "bcc Ba (space group Im-3m)", "change_of_net_moment_muB": 0.0, "is_lower_by_another_search": true}, "ground_state": {"method": "r²SCAN+rVV10", "program": "our DFT code", "energy_above_hull_meV_per_atom": 0, "magnetic_order": "none"}, "notes_on_the_results": {"notes": ["Of the sites that DFT relaxed, the cheapest is Ba1.", "Relaxing moves the nearest atoms: 6 P by 0.07 Å outwards on average; 2 In by 0.16 Å inwards.", "The crystal's gap in r²SCAN+rVV10 is 1.48 eV, and the vacancy leaves 2.0 holes in the valence band or near it. Electrons or holes crowd the band of so small a cell, and an estimate of that, 0.38 eV, has been taken off the energy. Even so, the vacancy's energy can lie 0.5 eV from a lone one's.", "A learned potential (PET-OMat) gave DFT its first guesses, and found no other low minimum by pushing the atoms around this vacancy. From the undistorted crystal, DFT reached the same energy. Eight further starting structures for DFT had a new bond between two of the vacancy's anions. Those gave no clearly lower form. Also relaxed: Ba1 from a starting structure with bonded anions, 0.22 eV higher, but 0.16 eV lower without our estimates for crowded bands (its largest move is P's 1.22 Å and its shortest new contact is P–P at 2.28 Å); Ba2 from its first guess, 0.16 eV higher (its largest move is Ba's 0.36 Å); Ba2 from a starting structure with bonded anions, 0.68 eV higher (its largest move is P's 2.22 Å and its shortest new contact is P–P at 2.27 Å); Ba2 from a starting structure with bonded anions, 0.75 eV higher; Ba2 from a starting structure with bonded anions, 0.83 eV higher; Ba2 from a starting structure with bonded anions, 0.96 eV higher; Ba1 from a starting structure with bonded anions, 1.41 eV higher.", "Our separate study of its charges, by VASP in the same functional, gave the neutral vacancy 4.48 eV against its element. So a lower form may have been missed here, though that study's supercell and single k-point may account for a few tenths of an eV.", "The remaining notes are on the crystal's structure and ground state.", "Learned potentials relaxed some other structures of this formula and put them higher, and DFT didn't calculate them, so one may still be lower."]}, "run_times": {"this_property": ["The learned potential PET-OMat, relaxations of a supercell with a vacancy (71 atoms, 2 defect positions): 60 s on 16 vCPUs (AMD EPYC).", "Our DFT code, r²SCAN+rVV10 relaxation in a fixed cell, 15 runs (3 k-points): from 25 s (71 atoms, 5 steps) to 72 s (71 atoms, spin-polarised, 4 steps) on 16 vCPUs (AMD EPYC), summing to 11 min.", "Our DFT code, r²SCAN+rVV10 single point, 28 runs (71 atoms): from 20 s (3 k-points) to 44 s (3 k-points, spin-polarised) on 16 vCPUs (AMD EPYC), summing to 17 min.", "Our DFT code, r²SCAN+rVV10 single point, 2 runs (18 atoms): 12 s (12 k-points) and 18 s (32 k-points) on 4 vCPUs (AMD EPYC).", "Together these used 7.8 vCPU-hours.", "Its runs, timed or not, include those on the perfect crystal, but not any shared ones behind its element's energy."]}}